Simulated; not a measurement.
{"formula": "ThRhSn", "space_group": "P-62m", "property": "relaxed structure and formation energy", "method": {"name": "r²SCAN", "program": "our DFT code", "known_error": "On alloys and other crystals with few anions or none in our tests, it missed measured formation enthalpies by 0.05 eV per atom and volumes by 1.5% on average. Its competing phases and elements may have used one too. Put on one zero, their energies agreed within 0.13 meV per atom in nine of ten, but about one magnetic run in fifty ended in another state."}, "notes": ["A learned potential took the relaxation's first steps, and DFT finished it. No distortion of lower symmetry was looked for, except any that an order of spins or orbitals brings, so the crystal may be unstable against one.", "The values with spin–orbit coupling rest on a further run, with no atom moved. All the others leave it out. In our tests on ThN and ThTe, the coupling raised the formation energy by 0.01 eV per atom in our DFT code, but by 0.06 and 0.03 in VASP.", "The hull is built from a list of measured and predicted phases of these elements, in the same method. Most of those were relaxed by a learned potential and then loosely by DFT, which in a few left the potential's cell as it was.", "In our tests the cohesive energies of 22 transition metals missed by 0.4 eV per atom on average, and a compound carries its elements' errors in proportion.", "In our tests the cohesive energies of Th to Cm missed by up to 1 eV per atom.", "The states at the Fermi level are averaged over about 0.1 eV.", "A label such as Rh1 counts that element's sites, in the structure's order.", "The formation energy is relative to fcc Th, fcc Rh and grey Sn.", "r²SCAN puts grey tin, the reference for Sn, about 0.1 eV per atom too far below white tin, the metal (against the real difference in Mehl et al., arXiv:2010.07168). So a metal's formation energy can be about 0.1 eV too high for each Sn atom, as our fit to measured intermetallics also finds, with a wide scatter. That changes its energy above the hull only where elemental Sn is a competing phase.", "Thorium has no stable isotope, so this crystal is radioactive."], "structure": {"cell": {"a": 7.548, "c": 4.117}, "sites": [["Th", "3f", 0.4134, 0, 0], ["Rh", "1a", 0, 0, 0], ["Rh", "2d", "1/3", "2/3", 0.5], ["Sn", "3g", 0.7507, 0, 0.5]], "relaxed_in": "r²SCAN", "before_relaxation": {"source": "a calculated one from the Materials Project", "space_group": "P-62m", "cell": {"a": 7.56, "c": 4.113}, "sites": [["Th", "3f", 0.4129, 0, 0], ["Rh", "1a", 0, 0, 0], ["Rh", "2d", "1/3", "2/3", 0.5], ["Sn", "3g", 0.7503, 0, 0.5]]}}, "values": {"formation_energy_eV_per_atom": -0.979, "energy_above_hull_meV_per_atom": 0, "cohesive_energy_eV_per_atom": 5.86, "band_gap_eV": 0.0, "states_at_fermi_level_per_eV_per_atom": 0.22, "unenhanced_sommerfeld_coefficient_mJ_per_K2_per_mol_of_atoms": 0.52, "density_g_per_cm3": 11.13, "volume_Å3_per_atom": 22.57, "magnetic_order": "none", "formation_energy_with_spin_orbit_eV_per_atom": -0.986, "band_gap_with_spin_orbit_eV": 0.0, "states_at_fermi_level_with_spin_orbit_per_eV_per_atom": 0.23, "dimensions_of_bonding": 3, "is_polar": false, "nearest_neighbours_Å": {"Rh–Sn": 2.79, "Th–Rh": 3.07}, "neighbours": {"Th": "5 Rh (4 at 3.07 and 1 at 3.12 Å), 6 Sn (2 at 3.27 and 4 at 3.41 Å) and 4 Th at 3.94 Å", "Rh1": "6 Sn at 2.79 Å and 3 Th at 3.12 Å", "Rh2": "3 Sn at 2.89 Å and 6 Th at 3.07 Å", "Sn": "4 Rh (2 at 2.79 and 2 at 2.89 Å), 2 Sn at 3.26 Å and 6 Th (2 at 3.27 and 4 at 3.41 Å)"}, "lowest_mixture_of_other_formulas": [{"formula": "Th2Rh2Sn", "space_group": "P4/mbm", "share_of_atoms": 0.606, "formation_energy_eV_per_atom": -0.976, "structure_is_by_analogy": true}, {"formula": "Th2Rh3Sn5", "space_group": "Cmc2_1", "share_of_atoms": 0.303, "formation_energy_eV_per_atom": -0.731, "structure_is_from": "Alexandria"}, {"formula": "ThSn2", "space_group": "Cmcm", "share_of_atoms": 0.091, "formation_energy_eV_per_atom": -0.583, "structure_is_from": "the Materials Project"}], "energy_above_that_mixture_meV_per_atom": -113}, "notes_on_the_results": {"notes": ["Learned potentials relaxed some other structures of this formula and put them higher, and DFT didn't calculate them. The nearest is in space group I4_1md, and is estimated to lie about 160 meV per atom higher.", "The relaxed crystal is itself among the listed phases, one from the Materials Project, and the Materials Project or the COD lists a sample in its space group.", "No lower state came from starting with parallel spins."]}, "run_times": {"relaxation_and_ground_state": ["Our DFT code, r²SCAN single point, 5 runs (9 atoms): from 12 s (225 k-points, light settings) to 38 s (588 k-points) on 4 vCPUs (AMD EPYC), summing to 1.9 min.", "Our DFT code, r²SCAN relaxation (9 atoms, 225 k-points, 5 steps): 29 s on 4 vCPUs (AMD EPYC).", "Our DFT code, r²SCAN single point with band energies (9 atoms, 270 k-points, bands at 120 k-points): 23 s on 16 vCPUs (AMD EPYC).", "Our DFT code, r²SCAN single point with density of states (9 atoms, 112 k-points, 896-point k-mesh for the density of states): 26 s on 4 vCPUs (AMD EPYC).", "Our DFT code, r²SCAN+SOC single point with density of states (9 atoms, 112 k-points, 896-point k-mesh for the density of states): 36 s on 16 vCPUs (AMD EPYC).", "Together these used 27 vCPU-minutes."]}}